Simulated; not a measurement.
{"formula": "KTl3F6", "space_group": "I4/m", "property": "band gap", "method": {"name": "HSE06, without phonons or spin–orbit coupling, but for the values that name the coupling", "program": "dft"}, "notes": ["The change that spin–orbit coupling makes to the gap is from HSE06 made self-consistent with it.", "Coordinates of k are in the reciprocal axes of the conventional cell."], "structure": {"cell": {"a": 6.38, "c": 9.404}, "sites": [["K", "2a", 0, 0, 0], ["Tl", "2b", 0, 0, 0.5], ["Tl", "4d", 0, 0.5, 0.25], ["F", "4e", 0, 0, 0.2693], ["F", "8h", 0.1932, 0.353, 0]], "relaxed_in": "r²SCAN", "starting_structure": "a calculated one from the Open Quantum Materials Database"}, "values": {"band_gap_eV": 4.51, "gap_type": "direct", "valence_top_at": "zone-boundary point k = (0.5, 0.5, 0)", "conduction_bottom_at": "zone-boundary point k = (0.5, 0.5, 0)", "least_direct_gap_eV": 4.51, "band_gap_with_spin_orbit_eV": 4.44, "least_direct_gap_with_spin_orbit_eV": 4.44}, "ground_state": {"method": "r²SCAN", "program": "dft", "energy_above_hull_meV_per_atom": 17, "band_gap_eV": 3.68, "band_gap_with_spin_orbit_eV": 3.61, "magnetic_order": "none"}, "notes_on_the_results": {"notes": ["The remaining notes are on the crystal's structure and ground state.", "Another structure of this formula, one from Alexandria in space group P2_1/c, lies 10 meV per atom below the crystal."], "on_the_method": {"known_error": "In our tests on ten ionic halides to which it gave 4 to 6 eV, HSE06 was 1.1 to 2.6 eV narrower than the measured band gap."}}, "run_times": {"this_property": ["HSE06 single point with band energies, 2 runs (10 atoms, 3×3×3 k-mesh): 9 s (bands at 1 k-point) and 11 s (bands at 5 k-points) on 16 vCPUs (Intel Xeon).", "HSE06+SOC single point with band energies (10 atoms, 3×3×3 k-mesh, bands at 1 k-point): 62 s on 16 vCPUs (Intel Xeon).", "Together these used 22 vCPU-minutes."]}}